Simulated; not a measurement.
{"formula": "MgZn7O8", "space_group": "Cm", "property": "a calculation that gave no result", "of": {"calculation": "a search for hops in a learned potential", "settings": {"ion": "O", "by": "interstitial"}}, "method": {"name": "a search for hops in a learned potential, for the crystal as relaxed in r²SCAN", "program": "UPET 0.3.1, and the DFT code"}, "notes": ["The remaining notes are on the crystal's structure and ground state.", "The gap of an oxide of Zn, Cd, In or tetravalent Sn in r²SCAN is often half the real one."], "structure": {"cell": {"a": 10.398, "b": 6.478, "c": 7.649, "beta": 132.82}, "sites": [["Mg", "2a", 0, 0, 0], ["Zn", "2a", 0.0854, 0, 0.6678], ["Zn", "2a", 0.5023, 0, 0.0019], ["Zn", "2a", 0.5832, 0, 0.6656], ["Zn", "4b", 0.2499, 0.2514, 0.4994], ["Zn", "4b", 0.3349, 0.2482, 0.167], ["O", "2a", 0.1894, 0, 0.9999], ["O", "2a", 0.2754, 0, 0.6672], ["O", "2a", 0.6926, 0, 0.0006], ["O", "2a", 0.775, 0, 0.6682], ["O", "4b", 0.0245, 0.2493, 0.166], ["O", "4b", 0.441, 0.2505, 0.5001]], "relaxed_in": "r²SCAN", "starting_structure": "an ordered model of a disordered alloy, made by putting other elements into a structure from the Materials Project or the Crystallography Open Database and relaxing it with the learned potential PET-OMat"}, "ground_state": {"method": "r²SCAN", "program": "dft", "energy_above_hull_meV_per_atom": 12, "magnetic_order": "none"}, "notes_on_the_results": {"notes": ["No barrier is given for interstitial O, since the search in the learned potential failed to reach the saddle of a hop that may decide the barrier, and a second search, in PET-OMat, gave no sound path either. So DFT had no sound path to calculate. The search ran in the learned potential PET-MAD, in a supercell of 64 atoms that repeats every 10.0 Å, with the crystal's lattice held. The interstitial and its saddles were then relaxed again in a cell of 256 atoms (15.3 Å), whose energies are given. The potential has no notion of charge. The interstitial can rest in several forms. Form A is a pair of O atoms 1.51 Å apart that share one O1 site. Form B, which is 0.01 eV lower, is a pair of O atoms 1.51 Å apart that share one O1 site. Form C, which is 0.02 eV higher, is a pair of O atoms 1.51 Å apart that share one O5 site. Form D, which is 0.01 eV higher, is at (0.30, 0.50, 0.08), with 2 Zn at 1.95 Å and 1 O at 1.48 Å. Form E, which is 0.03 eV higher, is at (0.06, 0.28, 0.09), with 1 Zn at 1.91 Å, 1 Mg at 1.96 Å and 1 O at 1.49 Å. Form G, which is 0.04 eV higher, is at (0.63, 0.29, 0.23), with 1 Zn at 1.91 Å, 1 Mg at 1.97 Å and 1 O at 1.49 Å. Form F is 0.02 eV higher and H is 0.03 eV higher. Energies are counted from the interstitial's lowest form. The interstitial's lowest hops are one from form B to form A, of 1.24 Å along ⟨112⟩, with its saddle at 0.08 eV; one from form A to form A, of 1.20 Å along b, at 0.08 eV; one from form C to form E, in which 2 atoms move together, by 1.02 and 0.83 Å, at 0.10 eV; one from form C to form G, in which 2 atoms move together, by 0.99 and 0.80 Å, at 0.10 eV; one from form C to form E, in which 3 atoms move together, by 2.88, 2.49 and 0.80 Å, at 1.20 eV. Of 80 candidate hops, 30 were followed to a saddle, and 6 of those proved to be several hops in a row. As the potential relaxes them, without DFT, the hops that it followed to a saddle cross the crystal along [102] at 1.20 eV, which is at best an upper limit. That figure doesn't count as a value. Halfway along, and roughly relaxed by the potential in the smaller cell, one hop whose saddle wasn't reached lies at 0.16 eV. The search broke down there, so that is no result. Its band had its highest image at 1.71 eV when given up, which is no result either. The search was then repeated with PET-OMat as the potential. As the potential relaxes them, without DFT, the hops that it followed to a saddle cross the crystal along b at 0.18 eV, which fails a check and may be far off. That figure doesn't count as a value. As the potential relaxes it, a form of the interstitial has equivalent places 0.7 Å apart, which the search counts as one. No saddle was sought for the step between them, so if the path needs that step, the barrier may be higher. Halfway along, and roughly relaxed by the potential in the smaller cell, 3 hops whose saddles weren't reached lie at 0.17 eV, 0.21 eV and 0.26 eV. The search broke down there, so that is no result. Their bands had their highest images at 5.34 eV, 21.59 eV and 6.24 eV when given up, which is no result either. Every barrier, place, length and energy here, but the perfect crystal's, comes from structures that the learned potential relaxed and DFT didn't. Fixed settings of the search for hops, unless a run says otherwise: BFGS relaxes the defect's forms to 0.015 eV/Å or for 150 steps, whichever comes first. A band starts with 5 to 9 images between its ends, and has springs of 1 eV/Å² and the improved tangent. FIRE moves it to 0.3 eV/Å or for 25 steps, and then, with its top image climbing and looser limits for the others, to 0.04 eV/Å or for 80 steps. A band that passes a resting place is split there. A top image that hasn't settled is then moved on its own, by BFGS. A hop is given up if its ends relax to other places, if over 0.12 eV/Å is left on its top image, or if an atom jumps over 2.2 Å between images. In a larger cell BFGS relaxes each form and saddle to 0.01 eV/Å or for 110 steps, with a saddle kept from moving along its band. Any band still running 120 minutes into the search is stopped, and so is any relaxation at 180 minutes. Within one search, any second potential only recalculates the energies, with no atom moved, and its figures aren't given here.", "In hindsight, the atoms don't move in step in the hops whose moves are 1.02 and 0.83 Å; and 0.99 and 0.80 Å; and 2.88, 2.49 and 0.80 Å, though they're said to move together. At the top of each path, at least one of them has under a third of the fastest one's pace, for the length of its move."]}, "run_times": {"this_calculation": ["The learned potential PET-MAD, relaxations and nudged elastic bands for an interstitial's hops (65 atoms, at least 30 paths, minima and saddles relaxed again with 257 atoms): 2.2 h on 16 vCPUs (AMD EPYC).", "The learned potential PET-OMat, relaxations and nudged elastic bands for an interstitial's hops (65 atoms, at least 40 paths, minima and saddles relaxed again with 257 atoms): 82 min on 16 vCPUs (Intel Xeon).", "Together these used 56 vCPU-hours."]}}